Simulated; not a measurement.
{"title": "H₂O replacing H on (*Si)₃SiH, with a second H₂O as the proton's relay, on Si(111), with one H on each top Si atom", "sort": "exchange of an end group", "process": "chemical etching, by neutral molecules or atoms in a vacuum, with no ions, light or solvent", "equation": "(*Si)₃SiH + H₂O(g) + H₂O(g) → (*Si)₃Si(OH) + H₂(g) + H₂O(g)", "notation": "A star marks an atom that is bound to the rest of the solid, a dot a dangling bond, and (g) one molecule or atom in the gas.", "surface": "Si(111), with one H on each top Si atom.", "molecules": ["H₂O, water"], "series": [{"series": "A molecule breaks one of a surface atom's bonds (the proton's relay: H₂O; the surface: Si(111), with one H on each top Si atom; the site: 1; the bond: to H; the atom's end groups: H; the atom's bonds to the solid: 3)", "what_changes": "the etchant", "here": "H₂O"}, {"series": "A molecule breaks one of a surface atom's bonds (the etchant: H₂O; the surface: Si(111), with one H on each top Si atom; the site: 1; the bond: to H; the atom's end groups: H; the atom's bonds to the solid: 3)", "what_changes": "the proton's relay", "here": "H₂O"}, {"series": "A molecule breaks one of a surface atom's bonds (the etchant: H₂O; the proton's relay: H₂O; the atom's end groups: H; the atom's bonds to the solid: 3; the kind of bond: an end group's)", "what_changes": "the surface and its site", "here": "Si(111), with one H on each top Si atom; site 1; (*Si)₃SiH; bond to H"}], "method": {"slab": "The slab was cut from the bulk crystal, with 3 bilayers and an H-capped back. The lowest bilayer and its H are held. For this record DFT relaxed all but the 27 held atoms of the slab's 72 (Si₅₄H₁₈), in a periodic cell of 11.53 by 11.53 Å at 120° (1.15 nm²) that is 25 Å high.", "dft": "Plane-wave PAW DFT, with a cutoff of 540 eV (around which the plane waves fade out), a 2×2 mesh of k-points shifted from Γ by 0.5 and 0.5 of a step, Gaussian smearing of 0.01 eV and a dipole correction. Each gas is one molecule in a box, at the same cutoff. Structures were converged on r²SCAN+rVV10's own forces, to 0.03 eV/Å unless a doubt says otherwise, by our optimiser, in which a learned potential only chooses the next point. Each energy is then a single point with a search for lower electronic states, magnetic ones included. The values in HSE06-D3(BJ), rev-vdW-DF2, RPBE and ωB97M-V are such single points on r²SCAN+rVV10's structures, and not those methods' own minima or saddles. RPBE has no dispersion term, so can put a state that dispersion binds, as it does a large adsorbed molecule, far too high.", "search": "Paths were searched with the potential PET-MAD (PET-MAD-S 1.6, learned from r²SCAN without spin), with D3(BJ) added. From 1 choice of reacting atoms it relaxed 179 poses with the bonds half made, tried to climb from 26 of them to saddles, and drove the bonds from 16 other starts, and found 42 paths, repeats included. 3 of the lowest paths were then tried in DFT. The record gives one that runs downhill from the gas if there is one, and otherwise the lowest, preferring those without side reactions. Each saddle has a negative curvature in DFT, and was followed down on both sides. A lower path, or another reaction altogether, may exist. Any barrier between the gas and the path's start wasn't searched for in DFT. Beside those counts, a second search from 40 new starts, with another learned potential, offered DFT one further path. The lowest product was also sought by a second search, from new starts.", "clusters": "A value “on a cluster” is the slab's in ωB97M-V, plus the named method's less ωB97M-V's on H14O2Si4, which is cut from each structure around the reacting atoms, with H on its 9 cut bonds. A gas is its own cluster. Those runs are the DFT code's, all-electron and scalar-relativistic, with the functionals in x2c-TZVPPall with added diffuse functions, and with no counterpoise correction. CCSD(T) is on restricted Hartree–Fock orbitals, with a frozen core and frozen natural orbitals, in x2c-TZVPPall, and MP2 adds the step to x2c-QZVPPall with diffuse functions, without extrapolating. Whatever the cluster leaves out, such as most of a molecule's binding by dispersion, stays the hybrid's. As a test of the cut, the change from r²SCAN+rVV10 to ωB97M-V in the barrier differs by 0.02 eV between cluster and slab, or 1% of that value.", "zero_point_terms": "They are harmonic, from the vibrations of 11 atoms at and around the reacting bonds, with all the others held.", "warnings": "The optimiser's points go through the program's interface for dynamics, which can warn of a trajectory's energy whenever the search jumps to an unrelated structure. A real change of electronic state at a given structure shows against its single point, and is then listed as a doubt."}, "known_errors": ["Where 17 saddles from the same search were set against experiments, mostly for small molecules on silicon and metals, r²SCAN+rVV10's energy from the gas was off by 0.38 eV on average (70% of their mean size), and too low in 16. Against seven measured activation energies of eliminations from silanes, halodisilanes and germanes in the gas, r²SCAN+rVV10 with zero-point terms was off by 0.18 eV on average (8%), and missed our mark on the changes between like reactions (0.28 eV off, or about 100% of their mean size). On those molecules ωB97M-V (7%) and CCSD(T) (5%) met our marks. The highest step of one atom's removal didn't predict the measured activation energies of eight whole etches of Si and SiO₂, and missed our mark. Three of those, all by halogens or their atoms, had a stage for which no path to a stable product was found, and the other five were off by 0.8 eV on average (about 80%).", "In a random 44 steps with a whole barrier, a harder search from another seed moved that by a mean 0.04 eV (3%), and lowered no highest saddle by over 0.05 eV, but in two it found only a barrier 0.3 or 0.5 eV (5 or 48%) higher. Of eight with a partial or stray path, it lowered one by 1.05 eV (75% of those barriers' mean). Of 11 with no barrier, it gave a saddle in one. ", "Energies are electronic ones, extrapolated to no smearing, with no zero-point, thermal or entropy terms and no spin–orbit coupling. They hold for this slab and coverage, and the slab's size wasn't varied for this case."], "reacting_bonds": {"mechanism_searched": "The reacting Si atom gains OH, and the H atom from which it parts gains H. The proton goes by way of a second H₂O, which takes it and gives up one of its own.", "site_and_mechanism": "by a relay", "bonds_to_form": ["Si46–O73", "O76–H74", "H64–H77"], "bonds_to_break": ["O73–H74", "O76–H77", "Si46–H64"]}, "outcome": "One saddle was found on the path.", "values": [{"quantity": "barrier", "definition": "The energy of the saddle less that of the path's start.", "eV": {"r²SCAN+rVV10": 1.13, "CCSD(T) on a cluster": 1.57, "HSE06-D3(BJ)": 1.26, "rev-vdW-DF2": 1.12, "RPBE": 1.44, "ωB97M-V": 1.47}, "agreement": "The slab's 4 methods with dispersion span 0.35 eV, or 31% of r²SCAN+rVV10's value.", "zero_point_term_to_add_eV": {"r²SCAN+rVV10": -0.08}}, {"quantity": "saddle's energy from the gas", "definition": "The energy of the saddle less that of the reactants apart. It's negative where the saddle lies below the gas's level.", "eV": {"r²SCAN+rVV10": 0.63, "CCSD(T) on a cluster": 1.12, "HSE06-D3(BJ)": 0.8, "rev-vdW-DF2": 0.68, "RPBE": 1.48, "ωB97M-V": 0.99}, "agreement": "The slab's 4 methods with dispersion agree on the sign, and span 0.36 eV, or 57% of r²SCAN+rVV10's value. RPBE, without dispersion, has the same sign as r²SCAN+rVV10.", "zero_point_term_to_add_eV": {"r²SCAN+rVV10": 0.06}}, {"quantity": "reverse barrier", "definition": "The energy of the saddle less that of the path's end.", "eV": {"r²SCAN+rVV10": 1.55, "CCSD(T) on a cluster": 1.97, "HSE06-D3(BJ)": 1.61, "rev-vdW-DF2": 1.58, "RPBE": 1.92, "ωB97M-V": 1.85}, "agreement": "The slab's 4 methods with dispersion span 0.30 eV, or 19% of r²SCAN+rVV10's value.", "zero_point_term_to_add_eV": {"r²SCAN+rVV10": 0.07}}, {"quantity": "largest rise", "definition": "Each method's own largest rise from one state to a later one, between the reactants and the products, among the states that it calculated. In r²SCAN+rVV10 it's from the path's start to the saddle.", "eV": {"r²SCAN+rVV10": 1.13, "CCSD(T) on a cluster": 1.57, "HSE06-D3(BJ)": 1.26, "rev-vdW-DF2": 1.12, "RPBE": 1.48, "ωB97M-V": 1.47}, "agreement": "The slab's 4 methods with dispersion span 0.35 eV, or 31% of r²SCAN+rVV10's value.", "zero_point_term_to_add_eV": {"r²SCAN+rVV10": -0.08}}, {"quantity": "adsorption energy", "definition": "The energy of the path's start less that of the reactants apart. It's negative where the gas binds, before it reacts. Only places near the reacting sites were searched.", "eV": {"r²SCAN+rVV10": -0.49, "CCSD(T) on a cluster": -0.46, "HSE06-D3(BJ)": -0.46, "rev-vdW-DF2": -0.44, "RPBE": 0.04, "ωB97M-V": -0.48}, "agreement": "The slab's 4 methods with dispersion agree on the sign, and span 0.05 eV, or 10% of r²SCAN+rVV10's value. RPBE, without dispersion, has the opposite sign to r²SCAN+rVV10.", "zero_point_term_to_add_eV": {"r²SCAN+rVV10": 0.14}}, {"quantity": "reaction energy", "definition": "The energy of the products apart less that of the reactants apart. It's negative where the step releases energy. The surface after was relaxed from this path's end, and may not be in its lowest form.", "eV": {"r²SCAN+rVV10": -0.61, "CCSD(T) on a cluster": -0.53, "HSE06-D3(BJ)": -0.47, "rev-vdW-DF2": -0.59, "RPBE": -0.38, "ωB97M-V": -0.54}, "agreement": "The slab's 4 methods with dispersion agree on the sign, and span 0.14 eV, or 23% of r²SCAN+rVV10's value. RPBE, without dispersion, has the same sign as r²SCAN+rVV10.", "zero_point_term_to_add_eV": {"r²SCAN+rVV10": -0.14}}, {"quantity": "reaction energy before anything leaves", "definition": "The energy of the path's end less that of the reactants apart.", "eV": {"r²SCAN+rVV10": -0.91, "CCSD(T) on a cluster": -0.85, "HSE06-D3(BJ)": -0.81, "rev-vdW-DF2": -0.9, "RPBE": -0.44, "ωB97M-V": -0.86}, "agreement": "The slab's 4 methods with dispersion agree on the sign, and span 0.10 eV, or 11% of r²SCAN+rVV10's value. RPBE, without dispersion, has the same sign as r²SCAN+rVV10.", "zero_point_term_to_add_eV": {"r²SCAN+rVV10": -0.01}}, {"quantity": "desorption energy of what leaves", "definition": "The energy of the products apart less that of the path's end. It includes the surface's relaxation afterwards, and no barrier to it was searched for.", "eV": {"r²SCAN+rVV10": 0.31, "CCSD(T) on a cluster": 0.32, "HSE06-D3(BJ)": 0.34, "rev-vdW-DF2": 0.31, "RPBE": 0.06, "ωB97M-V": 0.32}, "agreement": "The slab's 4 methods with dispersion agree on the sign, and span 0.03 eV, or 10% of r²SCAN+rVV10's value. RPBE, without dispersion, has the same sign as r²SCAN+rVV10.", "zero_point_term_to_add_eV": {"r²SCAN+rVV10": -0.14}}], "rate_constants": {"about": "log₁₀ of rates in s⁻¹ over one saddle at one site, by harmonic transition-state theory. Each takes its method's energies, and r²SCAN+rVV10's quantum vibrations of the atoms that the zero-point terms cover, with those under 50 cm⁻¹ raised to that. The spread is that of the methods with dispersion. It isn't the whole error, since tunnelling, other paths, anharmonic motion and the other atoms' entropy are left out. None is given where a barrier is too low for the theory, or from a molecule that the method binds by under 3kT. They haven't been checked against measurements, and aren't rates of growth or etching.", "tables": [{"of": "From the path's start over the saddle. The molecule can desorb instead, so this doesn't rank gases by how readily they react.", "rates": [{"celsius": 25, "log10_per_second": {"r²SCAN+rVV10": -6.8, "CCSD(T) on a cluster": -14.3, "HSE06-D3(BJ)": -9.0, "rev-vdW-DF2": -6.7, "RPBE": null, "ωB97M-V": -12.6}, "spread_in_decades": 7.6}, {"celsius": 250, "log10_per_second": {"r²SCAN+rVV10": 0.3, "CCSD(T) on a cluster": -4.0, "HSE06-D3(BJ)": -1.0, "rev-vdW-DF2": 0.3, "RPBE": null, "ωB97M-V": -3.0}, "spread_in_decades": 4.3}, {"celsius": 600, "log10_per_second": {"r²SCAN+rVV10": 3.9, "CCSD(T) on a cluster": 1.3, "HSE06-D3(BJ)": 3.2, "rev-vdW-DF2": 3.9, "RPBE": null, "ωB97M-V": 1.9}, "spread_in_decades": 2.6}]}, {"of": "Backwards from the path's end over the saddle. The molecule can desorb instead, so this doesn't rank gases by how readily they react.", "rates": [{"celsius": 25, "log10_per_second": {"r²SCAN+rVV10": -16.6, "CCSD(T) on a cluster": -23.7, "HSE06-D3(BJ)": -17.7, "rev-vdW-DF2": -17.2, "RPBE": null, "ωB97M-V": -21.7}, "spread_in_decades": 7.1}, {"celsius": 250, "log10_per_second": {"r²SCAN+rVV10": -5.7, "CCSD(T) on a cluster": -9.7, "HSE06-D3(BJ)": -6.3, "rev-vdW-DF2": -6.0, "RPBE": null, "ωB97M-V": -8.6}, "spread_in_decades": 4.0}]}]}, "notes": ["A separate search over sites and conformers found no product of this equation alone that lies more than 0.05 eV below this path's."], "states": {"about": "All of these are r²SCAN+rVV10's, unless a key names another method. An atom's number is its place in the cell, and a bonded neighbour is any atom within about 1.3 times the sum of the covalent radii, which at a saddle can be a mere contact. Energies count from the surface before the step, with any arriving gas far away. An imaginary wavenumber is from DFT's curvature along a direction that the optimiser's model gave, so its size is a lower limit. Stiff vibrations are the harmonic ones above 1300 cm⁻¹, of the atoms around the reacting bonds alone. Bader's charges are left out where their basins were doubtful, and on a slab with covalent bonds between like atoms, where their signs can mislead. Löwdin's are on another scale, and are too positive by the electrons that their orbitals miss, as their mean shows. A slab's gap and edges are those of the whole thin slab at its k-points, surface states and underside included, so they aren't the material's own. Those points omit Γ, so they can overstate even the slab's gap, and serve only to compare states. Where a molecule has no bound empty level, its LUMO is a state of its box. The dipole is the whole cell's, and is positive where its positive end is on top.", "in_order": [{"state": "the surface before the step", "is": "a minimum", "lengths_Å": {"Si46–H64": 1.49}, "stiff_vibrations_per_cm": [2149], "bonded_neighbours_Å": {"Si46": "H64 1.49, Si45 2.34, Si37 2.35, Si43 2.35", "H64": "Si46 1.49"}, "loewdin_charges_e": {"Si46": 0.15, "H64": -0.05, "mean of all atoms": 0.04}, "gap_eV": {"r²SCAN+rVV10": 1.42, "HSE06-D3(BJ)": 1.85}, "band_edges_from_the_vacuum_eV": {"r²SCAN+rVV10": {"highest_filled": -5.04, "lowest_empty": -3.62}, "HSE06-D3(BJ)": {"highest_filled": -5.27, "lowest_empty": -3.42}}, "dipole_e_Å": 0.0}, {"state": "the first arriving gas", "is": "a molecule of H₂O", "lengths_Å": {"O73–H74": 0.96}, "stiff_vibrations_per_cm": [1642, 3811, 3913], "bonded_neighbours_Å": {"O73": "H74 0.96, H75 0.96", "H74": "O73 0.96"}, "loewdin_charges_e": {"O73": -0.73, "H74": 0.43, "mean of all atoms": 0.04}, "homo_lumo_gap_eV": {"r²SCAN+rVV10": 7.22, "HSE06-D3(BJ)": 7.97}}, {"state": "the second arriving gas", "is": "a molecule of H₂O", "lengths_Å": {"O76–H77": 0.96}, "stiff_vibrations_per_cm": [1642, 3811, 3913], "bonded_neighbours_Å": {"O76": "H77 0.96, H78 0.96", "H77": "O76 0.96"}, "loewdin_charges_e": {"O76": -0.73, "H77": 0.43, "mean of all atoms": 0.04}, "homo_lumo_gap_eV": {"r²SCAN+rVV10": 7.22, "HSE06-D3(BJ)": 7.97}}, {"state": "the path's start", "is": "a minimum", "energy_eV": -0.49, "lengths_Å": {"Si46–O73": 3.33, "O76–H74": 1.84, "H64–H77": 2.88, "O73–H74": 0.97, "O76–H77": 0.96, "Si46–H64": 1.49}, "stiff_vibrations_per_cm": [1635, 1658, 2182, 3552, 3741, 3856, 3863], "bonded_neighbours_Å": {"Si46": "H64 1.49, Si37 2.34, Si45 2.35, Si43 2.35", "H64": "Si46 1.49", "O73": "H75 0.96, H74 0.97", "H74": "O73 0.97", "O76": "H77 0.96, H78 0.97", "H77": "O76 0.96"}, "loewdin_charges_e": {"Si46": 0.17, "H64": -0.05, "O73": -0.74, "H74": 0.4, "O76": -0.69, "H77": 0.43, "mean of all atoms": 0.04}, "gap_eV": {"r²SCAN+rVV10": 1.42, "HSE06-D3(BJ)": 1.85}, "dipole_e_Å": 0.11}, {"state": "the saddle", "is": "a saddle", "energy_eV": 0.63, "lengths_Å": {"Si46–O73": 1.78, "O76–H74": 1.11, "H64–H77": 1.18, "O73–H74": 1.34, "O76–H77": 1.11, "Si46–H64": 1.69}, "angles_deg": {"H74–O73–Si46": 112, "H64–Si46–O73": 80, "O73–H74–O76": 153, "H77–O76–H74": 87, "O76–H77–H64": 154, "Si46–H64–H77": 122}, "imaginary_wavenumber_per_cm": 875, "stiff_vibrations_per_cm": [1326, 1367, 1496, 1563, 1763, 2198, 3706, 3733], "bonded_neighbours_Å": {"Si46": "H64 1.69, O73 1.78, Si45 2.36, Si37 2.38, Si43 2.45", "H64": "Si46 1.69", "O73": "H75 0.97, Si46 1.78", "H74": "O76 1.11", "O76": "H78 0.97, H74 1.11, H77 1.11", "H77": "O76 1.11"}, "loewdin_charges_e": {"Si46": 0.53, "H64": -0.22, "O73": -0.7, "H74": 0.4, "O76": -0.56, "H77": 0.33, "mean of all atoms": 0.04}, "gap_eV": {"r²SCAN+rVV10": 1.42, "HSE06-D3(BJ)": 1.84}, "dipole_e_Å": 0.29}, {"state": "the path's end", "is": "a minimum", "energy_eV": -0.91, "lengths_Å": {"Si46–O73": 1.68, "O76–H74": 0.97, "H64–H77": 0.74, "O73–H74": 1.9, "O76–H77": 2.72, "Si46–H64": 5.67}, "stiff_vibrations_per_cm": [1645, 3665, 3822, 3873, 4382], "bonded_neighbours_Å": {"Si46": "O73 1.68, Si45 2.35, Si43 2.35, Si37 2.35", "H64": "H77 0.74", "O73": "H75 0.96, Si46 1.68", "H74": "O76 0.97", "O76": "H78 0.96, H74 0.97", "H77": "H64 0.74"}, "loewdin_charges_e": {"Si46": 0.61, "H64": 0.02, "O73": -0.74, "H74": 0.4, "O76": -0.74, "H77": 0.05, "mean of all atoms": 0.04}, "gap_eV": {"r²SCAN+rVV10": 1.41, "HSE06-D3(BJ)": 1.84}, "dipole_e_Å": -0.06}, {"state": "the surface after the step", "is": "a minimum", "lengths_Å": {"Si46–O73": 1.66}, "stiff_vibrations_per_cm": [3841], "bonded_neighbours_Å": {"Si46": "O73 1.66, Si45 2.34, Si37 2.35, Si43 2.35", "O73": "H75 0.96, Si46 1.66"}, "loewdin_charges_e": {"Si46": 0.64, "O73": -0.74, "mean of all atoms": 0.04}, "gap_eV": {"r²SCAN+rVV10": 1.41, "HSE06-D3(BJ)": 1.84}, "band_edges_from_the_vacuum_eV": {"r²SCAN+rVV10": {"highest_filled": -4.97, "lowest_empty": -3.56}, "HSE06-D3(BJ)": {"highest_filled": -5.22, "lowest_empty": -3.38}}, "dipole_e_Å": 0.04}, {"state": "the first leaving gas", "is": "a molecule of H₂", "lengths_Å": {"H64–H77": 0.74}, "stiff_vibrations_per_cm": [4428], "bonded_neighbours_Å": {"H64": "H77 0.74", "H77": "H64 0.74"}, "loewdin_charges_e": {"H64": 0.04, "H77": 0.04, "mean of all atoms": 0.04}, "homo_lumo_gap_eV": {"r²SCAN+rVV10": 10.91, "HSE06-D3(BJ)": 11.49}}, {"state": "the second leaving gas", "is": "a molecule of H₂O", "lengths_Å": {"O76–H74": 0.96}, "stiff_vibrations_per_cm": [1641, 3810, 3912], "bonded_neighbours_Å": {"H74": "O76 0.96", "O76": "H74 0.96, H78 0.96"}, "loewdin_charges_e": {"H74": 0.43, "O76": -0.73, "mean of all atoms": 0.04}, "homo_lumo_gap_eV": {"r²SCAN+rVV10": 7.22, "HSE06-D3(BJ)": 7.97}}]}, "structures": {"about": "Positions in Å of the reacting groups and the atoms that hold them, with the vacuum along +z. The minima and saddles are r²SCAN+rVV10's. The slab is periodic in its plane, so two bonded atoms may be printed a cell apart.", "the path's start": "Si37 5.76 5.55 13.74; Si43 1.92 5.54 13.81; Si45 3.84 2.22 13.80; Si46 3.87 4.45 14.55; H64 3.99 4.50 16.03; O73 1.90 3.52 17.08; H74 2.66 3.02 17.43; H75 1.13 3.15 17.51; O76 4.20 2.19 18.00; H77 4.85 2.85 18.23; H78 4.61 1.69 17.28", "the saddle": "Si37 5.74 5.54 13.81; Si43 2.02 5.50 13.74; Si45 3.85 2.22 13.76; Si46 3.92 4.35 14.77; H64 5.13 3.75 15.79; O73 3.10 4.53 16.34; H74 3.48 3.58 17.21; H75 2.17 4.79 16.29; O76 4.21 2.85 17.60; H77 4.87 3.14 16.76; H78 3.90 1.96 17.40", "the path's end": "Si37 5.77 5.54 13.76; Si43 1.92 5.54 13.75; Si45 3.85 2.21 13.79; Si46 3.84 4.43 14.53; H64 7.60 2.33 18.22; O73 3.83 4.38 16.21; H74 3.98 2.85 17.33; H75 3.89 5.22 16.67; O76 4.16 2.05 17.84; H77 6.86 2.25 18.14; H78 3.32 1.81 18.22"}, "run_times": ["search for the step's paths with the learned potential PET-MAD and D3(BJ) (78 atoms): 1,352 s on 16 vCPUs (AMD EPYC).", "starts for a second search with the learned potential PET-MAD and D3(BJ) (78 atoms): 551 s on 8 vCPUs (AMD EPYC).", "searches for saddles and their ends with a learned potential, and not DFT (78 atoms): 40 s on one shared H100.", "single points on a second search's paths with the learned potential PET-MAD and D3(BJ) (78 atoms): 36 s on 4 vCPUs (AMD EPYC).", "r²SCAN+rVV10 relaxation, with the learned potential PET-MAD choosing the steps, 11 runs (72 to 78 atoms): 24 to 94 s each on 16 vCPUs (AMD EPYC, Intel Xeon).", "r²SCAN+rVV10 single point, with a search for lower electronic states, 14 runs (72 to 78 atoms): 42 to 57 s each on 16 vCPUs (AMD EPYC).", "r²SCAN+rVV10 relaxation of a molecule in the DFT code, with the learned potential PET-MAD choosing the steps, 3 runs (2 to 3 atoms): 9 to 19 s each on 8 vCPUs (AMD EPYC).", "r²SCAN+rVV10 single point of a molecule in the DFT code, with a search for lower electronic states, 3 runs (2 to 3 atoms): 13 to 17 s each on 8 vCPUs (AMD EPYC).", "r²SCAN+rVV10 search for saddles and their ends in the DFT code, with the learned potential PET-MAD choosing the steps (78 atoms): 420 s on 16 vCPUs (AMD EPYC).", "search for the lowest product with the learned potential PET-MAD and D3(BJ), 2 runs (75 to 78 atoms): 99 to 161 s each on 16 vCPUs (AMD EPYC).", "first guesses at the step's saddles with the learned potential PET-MAD and D3(BJ) (75 atoms): 259 s on 16 vCPUs (AMD EPYC).", "relaxations with a learned potential, and not DFT (73 atoms): 14 s on one shared H100.", "checks of the proposed structures with the learned potential PET-MAD and D3(BJ) (75 atoms): 21 s on 8 vCPUs (AMD EPYC).", "rev-vdW-DF2 single point of a molecule in the DFT code, with a search for lower electronic states, 3 runs (2 to 3 atoms): 9 to 14 s each on 8 vCPUs (AMD EPYC).", "RPBE single point of a molecule in the DFT code, with a search for lower electronic states, 3 runs (2 to 3 atoms): 6 to 8 s each on 8 vCPUs (AMD EPYC).", "HSE06-D3(BJ) single point of a molecule in the DFT code, with a search for lower electronic states, 3 runs (2 to 3 atoms): 11 to 14 s each on 8 vCPUs (AMD EPYC).", "ωB97M-V single point of a molecule in the DFT code, with a search for lower electronic states, 3 runs (2 to 3 atoms): 30 to 42 s each on 8 vCPUs (AMD EPYC).", "rev-vdW-DF2 single point, with a search for lower electronic states (72 atoms): 30 s on 16 vCPUs (AMD EPYC).", "RPBE single point, with a search for lower electronic states (72 atoms): 24 s on 16 vCPUs (AMD EPYC).", "HSE06-D3(BJ) single point, with a search for lower electronic states (72 atoms): 21 s on one H200.", "ωB97M-V single point, with a search for lower electronic states (72 atoms): 40 s on one H200.", "rev-vdW-DF2 single points on 4 structures in the DFT code, with a search for lower electronic states (78 atoms): 132 s on 16 vCPUs (AMD EPYC).", "RPBE single points on 4 structures in the DFT code, with a search for lower electronic states (78 atoms): 93 s on 16 vCPUs (AMD EPYC).", "HSE06-D3(BJ) single points on 4 structures in the DFT code, with a search for lower electronic states (78 atoms): 54 s on one H200.", "ωB97M-V single points on 4 structures in the DFT code, with a search for lower electronic states (78 atoms): 136 s on one H200.", "r²SCAN+rVV10 force constants by finite differences in the DFT code, 5 runs (72 to 78 atoms): 163 to 344 s each on 16 vCPUs (AMD EPYC).", "r²SCAN+rVV10 force constants by finite differences in the DFT code, 3 runs (2 to 3 atoms): 28 to 42 s each on 8 vCPUs (AMD EPYC).", "single points of a molecule or a capped cluster in HSE06-D3(BJ), ωB97M-V, r²SCAN+rVV10, in a triple-zeta basis, in the DFT code, 8 runs (2 to 20 atoms): 2 to 13 s each on 8 vCPUs (AMD EPYC).", "CCSD(T) of a molecule or a capped cluster in a triple-zeta basis, with MP2 in a quadruple-zeta one, in the DFT code, 5 runs (2 to 15 atoms): 3 to 40 s each on 8 vCPUs (AMD EPYC).", "CCSD(T) of a molecule or a capped cluster in a triple-zeta basis, with MP2 in a quadruple-zeta one, in the DFT code, 3 runs (20 atoms): 41 to 49 s each on 16 vCPUs (AMD EPYC)."]}